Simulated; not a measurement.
{"material": "amorphous SiO₂/largely crystalline HfO₂ with an oxide layer of 50% Tc and 50% Y, at 3.6×10¹⁴ cations/cm²", "family": "thinner and thicker dipole layers between amorphous silica and largely crystalline hafnia", "design": {"dopant": "Tc", "codopant": "Y", "share": 50, "cations": 4}, "added_cations_1e14_per_cm2": {"Tc": 1.81, "Y": 1.81}, "method": "Learned potentials made this structure. NEP89 quenched the two films, and PET-MAD relaxed them, and then, with every mass set to 25 u, melted the middle of the stack at 5000 K, held it at 3200 K for 4.5 ps, cooled it to 1400 K in 9 ps and then to 100 K, and relaxed it. r²SCAN at 500 eV (PAW, Γ point, dipole correction) then relaxed it for up to 12 steps, towards 0.12 eV/Å. Atoms tagged 0 stayed where the potentials put them, and those tagged 2 moved as one body. The undoped stacks' and crystalline oxides' values were calculated beforehand in the DFT code, with the same PAW files. A threshold shift is the vacuum step of a blank, which is the same stack with a layer of HfO₂, less this stack's. In trials with Tc alone, at eight cations a cell, no chain of bonds joined the silica to the hafnia in 8 of 11 cells. The shift of such a cell is that of two separate faces with the oxide between them, and not of a bonded gate stack. The blank's layer has as many cations as this one. What HSE06 adds to the blank is taken from a blank with eight. No cell was tested for whether bonds still join the silica to the hafnia.", "check_against_measurements": "At this dose the method failed its check. With La, Al and Y, mean shifts from the blank were 0.165 V off, where predicting no shift gives 0.166, though the three came out in the measured order. From the stack with no layer, which wasn't the check's zero, they were 0.05 V off. The measured values were interpolated or scaled from other doses, and the other elements and quantities are unchecked at this one. No measured shift was compared for Tc. Measured with Y alone, in other stacks: −0.14 V for 0.1 nm of its oxide, and −0.22 V for 0.7 nm (Zheng et al., IEEE Transactions on Electron Devices, 2022).", "limits": "There is no silicon channel, gate metal or fixed charge, and the layer was put at the interface by hand. The potentials have no explicit long-range electrostatics. PET-MAD's energies favour large dipoles more than r²SCAN's do, so it probably exaggerates differences between layers. The slab's free faces can set its gap. The melt's height is fixed by an assumed volume for each oxide, which the added thickness mostly repeats.", "note": "This is one small glass. Its step scatters from glass to glass by 0.6 to 1.2 V, depending on the layer, so only the mean of many is a prediction. A state's shares are as the DFT code divides it among the atoms, and another division would give other shares.", "zero_of_the_shifts": "The blank only adds HfO₂ to HfO₂, which should shift nothing, yet its vacuum step lies 0.21 ± 0.05 V from that of the stack with no layer, for an unknown cause. So the zero of these shifts is unsure by about that much, and those from the blank were mostly more negative than the measured ones.", "threshold_shift_of_all_cells_V": {"mean": -0.266, "standard_error": 0.083, "cells": 114, "mean_from_the_stack_with_no_layer": -0.044}, "r2SCAN": {"vacuum_step_hafnia_less_silica_eV": -2.097, "slab_gap_eV": 1.677, "highest_filled_state_shares": {"Si": 0.03, "O": 0.95, "Hf": 0.01, "Tc": 0.0, "Y": 0.01}, "lowest_empty_state_shares": {"Si": 0.0, "O": 0.48, "Hf": 0.02, "Tc": 0.49, "Y": 0.0}, "threshold_shift_V": 1.409, "largest_force_left_eV_per_angstrom": 0.183, "dopants": {"Tc": {"effective_coordination_number": 3.81, "oxygen_bond_angstrom": 1.718, "share_of_its_oxygens_on_Si": 0.0, "share_of_its_oxygens_on_Hf": 0.5}, "Y": {"effective_coordination_number": 5.43, "oxygen_bond_angstrom": 2.303, "share_of_its_oxygens_on_Si": 0.27, "share_of_its_oxygens_on_Hf": 0.64}}, "Si_O_Si_bridges": 46, "oxygens_on_one_Si": 4, "O_O_bonds": 0}, "structure_from_the_learned_potentials": {"cell_angstrom": [10.5, 10.5, 28.0], "elements": "Si O O O O O O O O O Si O Si O O Si Si Si O O O O Si O O O O O Si O O Si O O O Si Si O O O O O O O O Si O Si O O Si Si Si O Si Si Si Si O O Si O O Si O O O Si O O Si O O O Hf Hf Hf O O Hf Hf O O O O Hf O O O Hf O O Hf O O O Hf O O Hf Hf Hf O Hf O O O O Hf O Hf O O O Hf Hf O O O O Hf O Hf O Hf O O O O Hf O O O O O O O Hf O O O O Hf Hf Tc Tc Y O O O O O O O O O Y O", "tags": "10111111100010110000100100100100111111000100100010111111100011001100011121121111111122221112121212122121122122222111212221212212122211211121122211111111111111", "positions_angstrom": [[6.587, 4.216, 11.459], [1.604, 3.578, 8.426], [9.113, 1.614, 9.386], [9.905, 4.053, 9.802], [7.465, 5.52, 11.866], [8.111, 9.781, 9.726], [7.255, 0.045, 12.277], [5.599, 4.667, 10.254], [5.61, 9.486, 10.36], [5.848, 6.997, 8.789], [1.526, 3.075, 6.893], [8.261, 9.441, 5.162], [9.078, 2.805, 10.465], [1.726, 1.472, 6.828], [9.749, 6.632, 11.572], [0.359, 7.782, 11.501], [8.939, 3.014, 5.808], [4.393, 4.19, 6.835], [9.164, 0.213, 7.285], [5.529, 4.785, 5.777], [3.754, 0.759, 10.549], [5.599, 0.946, 5.991], [9.341, 0.075, 5.668], [10.486, 8.725, 12.741], [7.541, 5.536, 7.346], [2.897, 3.779, 6.23], [1.77, 2.051, 12.084], [0.413, 10.182, 5.406], [8.28, 0.438, 8.606], [1.78, 7.067, 11.796], [4.138, 5.215, 8.068], [7.196, 8.347, 5.794], [1.28, 6.059, 9.319], [7.448, 8.062, 11.536], [1.3, 0.383, 10.026], [0.882, 9.846, 13.48], [1.495, 9.429, 9.287], [4.217, 5.455, 15.933], [1.435, 9.415, 7.646], [3.192, 10.084, 5.757], [8.231, 4.339, 5.105], [10.439, 0.672, 13.437], [5.116, 2.912, 7.531], [6.744, 0.899, 8.32], [8.345, 6.624, 9.52], [7.1, 5.345, 5.787], [7.702, 2.66, 6.832], [7.386, 6.855, 8.29], [3.006, 8.952, 9.685], [7.171, 6.848, 5.106], [0.942, 4.462, 9.584], [4.884, 5.812, 9.368], [2.292, 0.734, 11.298], [7.525, 3.134, 10.727], [4.284, 9.976, 9.622], [8.218, 6.726, 11.124], [7.102, 9.571, 11.022], [1.708, 10.411, 6.389], [7.702, 8.119, 7.324], [9.097, 1.572, 5.016], [0.385, 2.197, 12.973], [1.922, 4.467, 10.921], [4.488, 10.1, 7.986], [6.295, 1.896, 7.129], [0.402, 8.505, 10.043], [2.182, 10.094, 12.503], [5.653, 8.899, 5.812], [4.717, 10.113, 6.377], [10.487, 3.394, 6.319], [9.721, 2.602, 11.924], [2.288, 6.053, 10.657], [3.805, 6.438, 10.369], [4.849, 5.964, 22.983], [1.193, 5.958, 19.297], [5.268, 6.121, 17.64], [6.288, 9.467, 21.457], [2.386, 0.863, 18.773], [3.654, 5.724, 18.737], [2.938, 5.04, 13.482], [8.024, 0.708, 18.885], [2.471, 7.626, 18.827], [1.07, 9.408, 15.022], [4.153, 0.367, 17.842], [6.498, 5.983, 19.298], [2.408, 5.966, 22.932], [1.038, 2.466, 21.451], [10.1, 9.466, 22.983], [5.173, 0.717, 21.165], [1.06, 0.771, 17.291], [0.114, 9.616, 16.753], [6.238, 4.21, 17.354], [10.422, 7.716, 21.169], [5.311, 2.205, 17.588], [5.174, 7.715, 21.17], [5.904, 9.769, 15.398], [10.424, 4.217, 21.167], [0.011, 5.875, 17.464], [2.408, 2.466, 22.925], [5.984, 3.72, 12.883], [8.954, 4.214, 22.56], [6.291, 2.466, 21.462], [7.872, 4.212, 18.662], [10.1, 5.965, 22.983], [7.948, 7.793, 18.879], [1.007, 7.763, 17.495], [5.174, 4.215, 21.169], [2.449, 0.714, 20.97], [7.848, 2.51, 14.972], [1.039, 5.967, 21.457], [2.408, 9.47, 22.93], [3.702, 4.213, 22.558], [7.659, 2.468, 22.939], [7.702, 4.211, 20.976], [8.958, 4.605, 16.881], [2.291, 4.142, 18.879], [6.356, 3.715, 14.829], [7.701, 0.721, 20.976], [6.732, 0.728, 17.4], [7.7, 7.716, 20.975], [4.849, 9.465, 22.981], [3.702, 0.714, 22.555], [3.618, 2.721, 18.495], [6.288, 5.964, 21.459], [8.934, 2.424, 18.413], [3.703, 7.714, 22.559], [7.658, 9.469, 22.93], [3.28, 7.592, 14.368], [2.452, 4.217, 20.971], [9.385, 5.989, 14.182], [8.953, 7.715, 22.559], [10.102, 2.464, 22.98], [10.422, 0.715, 21.165], [7.948, 8.27, 14.283], [1.262, 2.443, 19.436], [4.849, 2.463, 22.984], [1.328, 6.006, 15.565], [4.12, 7.981, 17.691], [5.545, 9.471, 17.228], [7.659, 5.967, 22.932], [6.532, 2.478, 19.325], [1.026, 4.139, 17.355], [2.451, 7.715, 20.975], [1.038, 9.466, 21.455], [8.954, 0.715, 22.56], [8.286, 6.832, 15.097], [2.903, 6.029, 14.829], [7.566, 0.271, 14.408], [6.682, 7.642, 17.285], [5.072, 2.525, 15.654], [0.414, 3.024, 14.335], [9.193, 0.251, 16.017], [6.848, 5.807, 15.165], [9.042, 6.053, 18.927], [1.749, 9.49, 19.32], [6.584, 9.415, 19.3], [9.226, 7.42, 16.521], [9.928, 2.581, 16.204], [9.13, 9.458, 18.533]]}, "structure_after_r2SCAN": {"cell_angstrom": [10.5, 10.5, 28.0], "elements": "Si O O O O O O O O O Si O Si O O Si Si Si O O O O Si O O O O O Si O O Si O O O Si Si O O O O O O O O Si O Si O O Si Si Si O Si Si Si Si O O Si O O Si O O O Si O O Si O O O Hf Hf Hf O O Hf Hf O O O O Hf O O O Hf O O Hf O O O Hf O O Hf Hf Hf O Hf O O O O Hf O Hf O O O Hf Hf O O O O Hf O Hf O Hf O O O O Hf O O O O O O O Hf O O O O Hf Hf Tc Tc Y O O O O O O O O O Y O", "tags": "10111111100010110000100100100100111111000100100010111111100011001100011121121111111122221112121212122121122122222111212221212212122211211121122211111111111111", "positions_angstrom": [[6.677, 4.228, 11.353], [1.604, 3.578, 8.426], [9.164, 1.588, 9.349], [9.901, 4.103, 9.725], [7.584, 5.502, 11.796], [8.119, 9.744, 9.684], [7.436, 0.101, 12.17], [5.625, 4.705, 10.23], [5.618, 9.509, 10.389], [5.848, 6.997, 8.789], [1.526, 3.075, 6.893], [8.261, 9.441, 5.162], [9.144, 2.812, 10.376], [1.726, 1.472, 6.828], [9.73, 6.861, 11.636], [0.354, 7.975, 11.449], [8.939, 3.014, 5.808], [4.393, 4.19, 6.835], [9.164, 0.213, 7.285], [5.529, 4.785, 5.777], [3.866, 0.872, 10.388], [5.599, 0.946, 5.991], [9.341, 0.075, 5.668], [10.541, 9.124, 12.536], [7.541, 5.536, 7.346], [2.897, 3.779, 6.23], [1.954, 2.192, 11.88], [0.413, 10.182, 5.406], [8.28, 0.438, 8.606], [1.75, 7.202, 11.742], [4.138, 5.215, 8.068], [7.196, 8.347, 5.794], [1.278, 6.127, 9.245], [7.372, 8.064, 11.533], [1.37, 0.456, 9.959], [1.114, 10.017, 13.37], [1.534, 9.484, 9.258], [4.487, 5.295, 15.548], [1.435, 9.415, 7.646], [3.192, 10.084, 5.757], [8.231, 4.339, 5.105], [10.838, 0.955, 13.621], [5.116, 2.912, 7.531], [6.744, 0.899, 8.32], [8.38, 6.674, 9.506], [7.1, 5.345, 5.787], [7.702, 2.66, 6.832], [7.386, 6.855, 8.29], [3.028, 9.008, 9.719], [7.171, 6.848, 5.106], [0.934, 4.535, 9.522], [4.869, 5.829, 9.359], [2.434, 0.848, 11.147], [7.594, 3.142, 10.613], [4.332, 9.999, 9.598], [8.228, 6.79, 11.103], [7.127, 9.577, 10.985], [1.708, 10.411, 6.389], [7.702, 8.119, 7.324], [9.097, 1.572, 5.016], [0.622, 2.414, 12.786], [1.82, 4.58, 10.916], [4.488, 10.1, 7.986], [6.295, 1.896, 7.129], [0.398, 8.578, 9.953], [2.386, 10.251, 12.388], [5.653, 8.899, 5.812], [4.717, 10.113, 6.377], [10.487, 3.394, 6.319], [9.85, 2.541, 11.802], [2.24, 6.144, 10.62], [3.776, 6.46, 10.344], [5.484, 5.858, 22.442], [1.804, 5.848, 18.782], [5.857, 5.992, 17.054], [6.923, 9.361, 20.915], [2.997, 0.811, 18.279], [4.268, 5.611, 18.232], [3.434, 5.088, 12.962], [8.719, 0.557, 18.188], [3.098, 7.467, 18.314], [1.334, 9.312, 14.785], [4.752, 0.24, 17.454], [7.09, 5.894, 18.737], [3.042, 5.86, 22.39], [1.672, 2.36, 20.91], [10.734, 9.36, 22.441], [5.808, 0.611, 20.624], [1.744, 0.754, 16.765], [0.786, 9.516, 16.679], [6.756, 4.055, 16.868], [11.057, 7.61, 20.627], [5.886, 2.061, 17.168], [5.809, 7.609, 20.628], [6.293, 9.588, 14.966], [11.058, 4.111, 20.626], [0.575, 5.76, 16.965], [3.042, 2.361, 22.383], [6.154, 3.672, 12.766], [9.588, 4.109, 22.019], [6.925, 2.36, 20.92], [8.444, 4.106, 18.195], [10.734, 5.86, 22.441], [8.608, 7.636, 18.367], [1.666, 7.58, 16.972], [5.808, 4.109, 20.627], [3.084, 0.608, 20.428], [8.396, 2.418, 14.668], [1.673, 5.861, 20.915], [3.042, 9.364, 22.388], [4.336, 4.108, 22.016], [8.293, 2.363, 22.397], [8.336, 4.106, 20.434], [9.422, 4.594, 16.41], [2.877, 4.054, 18.339], [6.889, 3.625, 14.586], [8.336, 0.616, 20.435], [7.278, 0.602, 16.832], [8.335, 7.61, 20.434], [5.483, 9.359, 22.439], [4.336, 0.608, 22.013], [4.182, 2.613, 18.006], [6.922, 5.859, 20.917], [9.547, 2.392, 17.971], [4.337, 7.608, 22.017], [8.293, 9.364, 22.388], [3.749, 7.556, 14.045], [3.086, 4.112, 20.429], [9.572, 5.895, 14.002], [9.587, 7.61, 22.018], [10.736, 2.359, 22.439], [11.057, 0.61, 20.623], [8.334, 8.232, 14.157], [1.844, 2.371, 18.909], [5.483, 2.358, 22.442], [1.684, 5.928, 14.991], [4.726, 7.836, 17.196], [6.082, 9.341, 16.812], [8.293, 5.861, 22.39], [7.147, 2.366, 18.802], [1.568, 4.044, 16.846], [3.085, 7.61, 20.433], [1.673, 9.36, 20.914], [9.588, 0.61, 22.018], [8.587, 6.793, 14.985], [3.309, 5.978, 14.369], [7.921, 0.248, 14.219], [7.306, 7.53, 16.74], [5.643, 2.316, 15.243], [0.734, 3.405, 14.005], [9.683, 0.214, 16.238], [7.072, 5.793, 14.967], [9.678, 5.887, 18.532], [2.249, 9.392, 18.67], [7.238, 9.294, 18.728], [9.726, 7.378, 16.309], [10.513, 2.459, 15.8], [9.85, 9.254, 18.326]]}, "run_times": ["melt and quench of 2 cells with the learned potential PET-MAD, 64 runs (158 atoms): 2,080 to 5,128 s each on 4 vCPUs (AMD EPYC, Intel Xeon).", "r²SCAN relaxation, 128 runs (158 atoms): 125 to 677 s each on 16 vCPUs (AMD EPYC, Intel Xeon).", "HSE06 single point, 3 runs (158 atoms): 720 to 1,061 s each on 16 vCPUs (AMD EPYC)."]}